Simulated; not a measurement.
{"formula": "NiIrO4", "space_group": "Cmmm", "property": "orbital make-up of the electronic states", "method": {"name": "r²SCAN+U (U = 2.4 eV on Ni), with Löwdin's projections of the states", "program": "our DFT code", "known_error": "In our tests on eleven compounds of Cr to Ni, VASP's U, which acts on other orbitals than our DFT code's, gave the d states 1 to 9 points more of the valence edge, in one made the lowest empty state another band's, and moved the d states' centre up by up to 0.4 eV and the anion's p down by up to 0.6 in the five where those were compared, while another choice of orbitals often changes a share by 10 to 60% of itself."}, "notes": ["Our DFT code projects the states on free atoms' orbitals, made orthogonal by Löwdin's method, and our own script averages over energy, so counts and shares are approximate.", "A shell's centre is the mean energy of the middle 80% of its filled states, over all its element's atoms, and its marks are the means around their 10% and 90% points. Its count includes its share of the bonds, so a formally empty shell has one too.", "What a shell has below the lowest energy that is counted, as in the 2s bands of N, O and F, is left out, so its count can be short.", "Energies are from the Fermi level, and states are counted down to −12 eV. A shell may have gaps between its marks, so its centre is a mean and needn't be a level. Weight in a distant band can pull a mark far out, and the centre too.", "The U lowers the filled states of the shell that it acts on and raises the empty ones, so these figures depend on its size.", "Densities of states are of both spins, and are converged to about 5%, except beside narrow peaks and in dips. Those at the Fermi level are averaged over about 0.1 eV, so beside a steep edge they take in its tail.", "The rest of the states lies in shells that aren't named, such as most elements' outer s, or in no orbital, as between the atoms. Most metals' empty p shells aren't projected on, so their neighbours' counts and shares take in part of that weight.", "These states are calculated without spin–orbit coupling, which would split Ir 5d.", "The remaining notes are on the crystal's structure and ground state.", "r²SCAN+U can choose the wrong magnetic order, or give one to a crystal that really has none."], "caution": "The crystal's structure or ground state is in some doubt; see the notes after the results.", "structure": {"cell": {"a": 6.234, "b": 6.464, "c": 3.083}, "sites": [["Ni", "2a", 0, 0, 0], ["Ir", "2c", 0.5, 0, 0.5], ["O", "4h", 0.205, 0, 0.5], ["O", "4i", 0, 0.3095, 0]], "relaxed_in": "r²SCAN+U (U = 2.4 eV on Ni)", "starting_structure": "a calculated one from the Open Quantum Materials Database"}, "values": {"filled_shells": {"Ni 3d": {"electrons_per_atom": 8.1, "centre_eV": -3.42, "lower_mark_eV": -6.2, "upper_mark_eV": -1.6}, "Ir 5d": {"electrons_per_atom": 6.2, "centre_eV": -4.89, "lower_mark_eV": -7.9, "upper_mark_eV": -1.0}, "O 2p": {"electrons_per_atom": 4.9, "centre_eV": -4.25, "lower_mark_eV": -7.5, "upper_mark_eV": -1.4}}, "states_at_the_fermi_level_per_eV_per_atom": 0.26, "mean_states_per_eV_per_atom_in_ranges_from_the_fermi_level": {"−1.5 to 0 eV": 0.47, "−0.3 to 0 eV": 0.17, "0 to 0.3 eV": 0.66, "0 to 1.5 eV": 0.33}, "shares_at_the_fermi_level_percent": {"O 2p": 55, "Ir 5d": 39, "Ni 3d": 4, "the rest": 2}, "states_at_the_fermi_level_per_eV_per_atom_of_its_element": {"Ni 3d": 0.061, "Ir 5d": 0.6, "O 2p": 0.21}}, "ground_state": {"method": "r²SCAN+U", "program": "our DFT code", "energy_above_hull_meV_per_atom": 0, "magnetic_order": "antiferromagnetic"}, "notes_on_the_results": {"notes": ["Within 1.5 eV of the Fermi level the density of states, per eV and atom and averaged over about 0.1 eV, is highest (0.83) at the lower end of that range. Within 1.5 eV of the Fermi level it is lowest (0.000) at the upper end of that range.", "The remaining notes are on the crystal's structure and ground state.", "The crystal's relaxation began in space group P2/m with 6 atoms in the primitive cell, and ended within 0.03 Å of the higher symmetry of space group Cmmm.", "The electrons with a U may settle in several states, and this is the lowest that a search found in this cell.", "The crystal comes out as a metal with its U, which suits insulators: a U favours moments, and an order of charges or orbitals that would open a gap can be missed.", "Spin–orbit coupling takes the ground state's density of states at the Fermi level from 0.26 to 0.13 per eV per atom."]}, "run_times": {"this_property": ["Our DFT code, r²SCAN+U single point with density of states (12 atoms, 432 k-points, 2,310-point k-mesh for the density of states, spin-polarised): 35 s on 16 vCPUs (AMD EPYC)."]}}